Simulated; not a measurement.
{"series": "Core levels after a step on several surfaces: first SiHCl₃ binds at X–H and loses Cl as HCl; and in this step H₂O replaces the grafted group's Cl with OH, releasing HCl", "what_changes": "the surface", "about": "These values are gathered from the members' own records, and the series may have further members that aren't given here. A pair of members is compared in the methods that have both. The methods disagree on it if two put it in opposite orders, each by more than any stated margin, and it's otherwise too close to tell if one is within that margin. Signs are counted likewise. A percentage is null where the mean size is within the margin. Agreement between methods doesn't show that they're right.", "quantities": [{"quantity": "Si 2p3/2 binding energy from the clean face's vacuum level, in eV", "methods_and_checks": ["Plane-wave PAW DFT in VASP 6.6.1, as the difference of total energies with and without a core hole, corrected on a surface for the hole's periodic images. Each functional takes the same structure, which r²SCAN+rVV10 in our DFT code relaxed, mostly from a learned potential's proposal. Each element's binding energies are tied to one measured line, so the functionals' agreement on their size shows little, and it's their changes between members that test them. The runs have a frozen core, and on our test molecules r²SCAN's 2p shifts of Al, Si, P and S were on average 6 to 7% larger than all-electron PySCF's, by up to 0.6 eV, and some metals' were off by as large a share or more. A small shift whose initial- and final-state parts nearly cancel can be off by a larger one. A member with unlike atoms of an element gives the sort that its note names. Unless the quantity names an element, that atom can be of another element from one member to the next, as the one that binds comes first. Outside metals each face has its own zero, its vacuum level, so a change of binding energy between faces includes that of their potentials, and spectra wouldn't show it as it stands. Members can differ in their site and coverage, and their own records have the known errors."], "members": [{"member": "amorphous InGaZnO₄ with 6.9 OH per nm²", "note": "2p3/2 of Si in ClH2OSi, bonded to H, O and Cl, and to O of the surface; its sort is unchecked against measurements", "r²SCAN": 106.87, "HSE06": 106.96, "PBEsol": 106.65}, {"member": "amorphous SiO₂ with 4.1 OH per nm²", "note": "2p3/2 of Si in ClH2OSi, bonded to H, O and Cl, and to O of the surface; its sort is unchecked against measurements", "r²SCAN": 108.55, "HSE06": 108.6, "PBEsol": 108.35}, {"member": "α-cristobalite SiO₂(101) with 4.9 single silanols per nm²", "note": "2p3/2 of Si in ClH2OSi, bonded to H, O and Cl, and to O of the surface; its sort is unchecked against measurements", "r²SCAN": 108.49, "HSE06": 108.55, "PBEsol": 108.31}], "agreement": {"margin": 0.1, "all methods": {"on_each_member's_sign": {"agree": 3, "disagree": 0}, "on_each_pair's_order": {"agree": 2, "disagree": 0, "too_close_to_tell": 1}}, "HSE06 against r²SCAN": {"on_each_member's_sign": {"agree": 3, "disagree": 0}, "on_each_pair's_order": {"agree": 2, "disagree": 0, "too_close_to_tell": 1}, "mean_difference": 0.0667, "mean_absolute_difference_as_percent_of_the_mean_size": 0.1, "mean_absolute_difference_in_changes_between_members_as_percent_of_their_mean_size": 2.4}, "PBEsol against r²SCAN": {"on_each_member's_sign": {"agree": 3, "disagree": 0}, "on_each_pair's_order": {"agree": 2, "disagree": 0, "too_close_to_tell": 1}, "mean_difference": -0.2, "mean_absolute_difference_as_percent_of_the_mean_size": 0.2, "mean_absolute_difference_in_changes_between_members_as_percent_of_their_mean_size": 2.4}}}, {"quantity": "Cl 2p3/2 binding energy from the clean face's vacuum level, in eV", "methods_and_checks": ["Plane-wave PAW DFT in VASP 6.6.1, as the difference of total energies with and without a core hole, corrected on a surface for the hole's periodic images. Each functional takes the same structure, which r²SCAN+rVV10 in our DFT code relaxed, mostly from a learned potential's proposal. Each element's binding energies are tied to one measured line, so the functionals' agreement on their size shows little, and it's their changes between members that test them. The runs have a frozen core, and on our test molecules r²SCAN's 2p shifts of Al, Si, P and S were on average 6 to 7% larger than all-electron PySCF's, by up to 0.6 eV, and some metals' were off by as large a share or more. A small shift whose initial- and final-state parts nearly cancel can be off by a larger one. A member with unlike atoms of an element gives the sort that its note names. Unless the quantity names an element, that atom can be of another element from one member to the next, as the one that binds comes first. Outside metals each face has its own zero, its vacuum level, so a change of binding energy between faces includes that of their potentials, and spectra wouldn't show it as it stands. Members can differ in their site and coverage, and their own records have the known errors."], "members": [{"member": "amorphous InGaZnO₄ with 6.9 OH per nm²", "note": "2p3/2 of Cl in ClH2OSi, bonded to Si; its sort is unchecked against measurements", "r²SCAN": 204.43, "HSE06": 204.45, "PBEsol": 204.31}, {"member": "amorphous SiO₂ with 4.1 OH per nm²", "note": "2p3/2 of Cl in ClH2OSi, bonded to Si; its sort is unchecked against measurements", "r²SCAN": 205.97, "HSE06": 205.97, "PBEsol": 205.93}, {"member": "α-cristobalite SiO₂(101) with 4.9 single silanols per nm²", "note": "2p3/2 of Cl in ClH2OSi, bonded to Si; its sort is unchecked against measurements", "r²SCAN": 205.77, "HSE06": 205.78, "PBEsol": 205.75}], "agreement": {"margin": 0.1, "all methods": {"on_each_member's_sign": {"agree": 3, "disagree": 0}, "on_each_pair's_order": {"agree": 3, "disagree": 0}}, "HSE06 against r²SCAN": {"on_each_member's_sign": {"agree": 3, "disagree": 0}, "on_each_pair's_order": {"agree": 3, "disagree": 0}, "mean_difference": 0.01, "mean_absolute_difference_as_percent_of_the_mean_size": 0.0, "mean_absolute_difference_in_changes_between_members_as_percent_of_their_mean_size": 1.3}, "PBEsol against r²SCAN": {"on_each_member's_sign": {"agree": 3, "disagree": 0}, "on_each_pair's_order": {"agree": 3, "disagree": 0}, "mean_difference": -0.06, "mean_absolute_difference_as_percent_of_the_mean_size": 0.0, "mean_absolute_difference_in_changes_between_members_as_percent_of_their_mean_size": 6.5}}}, {"quantity": "O 1s binding energy from the clean face's vacuum level, in eV", "methods_and_checks": ["Plane-wave PAW DFT in VASP 6.6.1, as the difference of total energies with and without a core hole, corrected on a surface for the hole's periodic images. Each functional takes the same structure, which r²SCAN+rVV10 in our DFT code relaxed, mostly from a learned potential's proposal. Each element's binding energies are tied to one measured line, so the functionals' agreement on their size shows little, and it's their changes between members that test them. The runs have a frozen core, and on our test molecules r²SCAN's 2p shifts of Al, Si, P and S were on average 6 to 7% larger than all-electron PySCF's, by up to 0.6 eV, and some metals' were off by as large a share or more. A small shift whose initial- and final-state parts nearly cancel can be off by a larger one. A member with unlike atoms of an element gives the sort that its note names. Unless the quantity names an element, that atom can be of another element from one member to the next, as the one that binds comes first. Outside metals each face has its own zero, its vacuum level, so a change of binding energy between faces includes that of their potentials, and spectra wouldn't show it as it stands. Members can differ in their site and coverage, and their own records have the known errors."], "members": [{"member": "amorphous InGaZnO₄ with 6.9 OH per nm²", "note": "1s of O in ClH2OSi, bonded to H and Si; its sort is unchecked against measurements", "r²SCAN": 536.67, "HSE06": 536.68, "PBEsol": 536.61}, {"member": "amorphous SiO₂ with 4.1 OH per nm²", "note": "1s of O in ClH2OSi, bonded to H and Si; its sort is unchecked against measurements", "r²SCAN": 538.26, "HSE06": 538.25, "PBEsol": 538.21}, {"member": "α-cristobalite SiO₂(101) with 4.9 single silanols per nm²", "note": "1s of O in ClH2OSi, bonded to H and Si; its sort is unchecked against measurements", "r²SCAN": 538.46, "HSE06": 538.45, "PBEsol": 538.44}], "agreement": {"margin": 0.1, "all methods": {"on_each_member's_sign": {"agree": 3, "disagree": 0}, "on_each_pair's_order": {"agree": 3, "disagree": 0}}, "HSE06 against r²SCAN": {"on_each_member's_sign": {"agree": 3, "disagree": 0}, "on_each_pair's_order": {"agree": 3, "disagree": 0}, "mean_difference": -0.00333, "mean_absolute_difference_as_percent_of_the_mean_size": 0.0, "mean_absolute_difference_in_changes_between_members_as_percent_of_their_mean_size": 1.1}, "PBEsol against r²SCAN": {"on_each_member's_sign": {"agree": 3, "disagree": 0}, "on_each_pair's_order": {"agree": 3, "disagree": 0}, "mean_difference": -0.0433, "mean_absolute_difference_as_percent_of_the_mean_size": 0.0, "mean_absolute_difference_in_changes_between_members_as_percent_of_their_mean_size": 2.2}}}, {"quantity": "shift from the substrate's own line, of a surface atom that the species has changed, in eV", "methods_and_checks": ["Plane-wave PAW DFT in VASP 6.6.1, as the difference of total energies with and without a core hole, corrected on a surface for the hole's periodic images. Each functional takes the same structure, which r²SCAN+rVV10 in our DFT code relaxed, mostly from a learned potential's proposal. Each element's binding energies are tied to one measured line, so the functionals' agreement on their size shows little, and it's their changes between members that test them. The runs have a frozen core, and on our test molecules r²SCAN's 2p shifts of Al, Si, P and S were on average 6 to 7% larger than all-electron PySCF's, by up to 0.6 eV, and some metals' were off by as large a share or more. A small shift whose initial- and final-state parts nearly cancel can be off by a larger one. A member with unlike atoms of an element gives the sort that its note names. Unless the quantity names an element, that atom can be of another element from one member to the next, as the one that binds comes first. Outside metals each face has its own zero, its vacuum level, so a change of binding energy between faces includes that of their potentials, and spectra wouldn't show it as it stands. Members can differ in their site and coverage, and their own records have the known errors."], "members": [{"member": "amorphous InGaZnO₄ with 6.9 OH per nm²", "note": "1s of surface O bonded to Ga, and to Si of the species; its sort is unchecked against measurements", "r²SCAN": 1.56, "HSE06": 1.6, "PBEsol": 1.48}, {"member": "amorphous SiO₂ with 4.1 OH per nm²", "note": "1s of surface O bonded to Si, and to Si of the species; its sort is unchecked against measurements", "r²SCAN": 0.08, "HSE06": 0.1, "PBEsol": 0.1}, {"member": "α-cristobalite SiO₂(101) with 4.9 single silanols per nm²", "note": "1s of surface O bonded to Si, and to Si of the species; its sort is unchecked against measurements", "r²SCAN": 0.14, "HSE06": 0.12, "PBEsol": 0.16}], "agreement": {"margin": 0.1, "all methods": {"on_each_member's_sign": {"agree": 2, "disagree": 0, "too_close_to_tell": 1}, "on_each_pair's_order": {"agree": 2, "disagree": 0, "too_close_to_tell": 1}}, "HSE06 against r²SCAN": {"on_each_member's_sign": {"agree": 2, "disagree": 0, "too_close_to_tell": 1}, "on_each_pair's_order": {"agree": 2, "disagree": 0, "too_close_to_tell": 1}, "mean_difference": 0.0133, "mean_absolute_difference_as_percent_of_the_mean_size": 4.5, "mean_absolute_difference_in_changes_between_members_as_percent_of_their_mean_size": 4.1}, "PBEsol against r²SCAN": {"on_each_member's_sign": {"agree": 2, "disagree": 0, "too_close_to_tell": 1}, "on_each_pair's_order": {"agree": 2, "disagree": 0, "too_close_to_tell": 1}, "mean_difference": -0.0133, "mean_absolute_difference_as_percent_of_the_mean_size": 6.7, "mean_absolute_difference_in_changes_between_members_as_percent_of_their_mean_size": 6.8}}}]}